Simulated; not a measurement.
{"reaction": "[PdCl₂(H₂O)₂] + Cl⁻ ⇌ [PdCl₃(H₂O)]⁻ + H₂O", "what": "Binding of Cl⁻, to give Pd(II) with 3 × chloride, at a net charge of −1", "ligand": {"name": "chloride", "as_a_neutral_molecule": "HCl", "SMILES_without_its_movable_protons,_and_with_its_donors_numbered": "[Cl-:1]"}, "about": "An equilibrium in water at 25 °C and infinite dilution, of the sort that decides what wet etches, cleans and polishes dissolve and keep in solution. A complex here has one central atom, and is given in its lowest form found, with whatever number of bound waters that has. Ions and ligands are crossed to fill series, so many of these species would really precipitate, polymerise or react further, or form too slowly to be seen, and none of that is considered.", "series": ["Binding of Cl⁻, to give M(II) with 3 × chloride, at a net charge of −1", "Binding of L, with a charge of −1, to give Pd(II) with 3 × L, at a net charge of −1", "Binding of Cl⁻, to give Pd(II) with n × chloride, at a net charge of +2 − n"], "method": {"solvent": "There are two models of the water, both inside a continuum. The fuller one gives each solute 12 explicit outer waters, beyond any that are bound to its centre. The other has no outer waters. The continuum has no hydrogen bonds, and hydrates small or highly charged ions too weakly, so without outer waters a reaction that neutralises charge is often too favourable by many powers of ten.", "structures": "The learned potential OrbMol-v2, with a cheap continuum and corrections from DFT, searched the number of bound waters, the donors, the protons' places, the shape and the conformation. The lowest forms were then relaxed in B3LYP-D4 by PySCF, in C-PCM water with SMD's radii, with def2-SVP on H to F, def2-TZVP on heavier atoms (less the main groups' f functions), and diffuse functions on N, chalcogens and halogens. They were ranked by their free energy in ωB97M-V, the main method, less 8 kJ/mol for each bound water, which is our estimate of its gain from outer waters. The lowest was given outer waters, as were any close second and any likely form with one or two more bound waters, which may last only among outer ones. The lowest of those was then taken, by that method and the potential's vibrations, or by DFT's own where those were in doubt. It's used in every method. The model with no outer waters uses the form from which that cluster was begun, which needn't be its own lowest. Except under its clusters, a species is described below as it is with no outer waters.", "outer_waters": "The learned potential searched about 250 arrangements of the outer waters on that form, and B3LYP-D4 relaxed the whole of the likeliest cluster in which the solute keeps its protons and ligands. Its vibrations are from one-sided differences of DFT's forces, less the potential's estimate of their anharmonic error. A solute X has the chemical potential of X(H₂O)₁₂, less that of (H₂O)₁₂ at a twelfth of the liquid's concentration. One minimum so stands for the liquid's many arrangements. Bound waters may come off as it relaxes, which leaves more than 12 outer ones, and those further ones are subtracted at water's own chemical potential. The solute's conformation isn't searched again among the waters, so it may keep an inner hydrogen bond that they would really open. A free ligand, or an ion with only water's ligands, usually has the mean of two or three independent searches. Any CCSD(T) value with outer waters is ωB97M-V's, plus what CCSD(T) changes in the reaction without them, in which each proton is for this counted as H₃O⁺ less H₂O. There is none if a species has another form among the waters.", "free_energies": "All methods share the terms for nuclear motion: a rigid rotor with B3LYP-D4's unscaled harmonic vibrations, from differences of its forces, with Grimme's free-rotor entropy for modes under about 100 cm⁻¹. Small imaginary wavenumbers, which waters' nearly free turns often give, count as real. The terms include the spin's multiplicity and the symmetry number, which for a complex and its clusters is that of its donors on the nearest ideal polyhedron, halved if it's chiral and its ligand isn't. A linear complex has the whole molecule's, if that is larger. Other forms, conformers and orbital degeneracy aren't counted. Solutes are at 1 mol/L, and water is the pure liquid.", "stand_ins": "So it searched again, with a closed-shell element standing in for the centre, for the forms and outer waters of [PdCl₃(H₂O)]⁻. DFT relaxed both results with the real element, and the second was taken if it was clearly lower or a new form.", "energies": "Final energies are single points by PySCF, in the def2-TZVPD basis with density fitting, in SMD's continuum of water at 25 °C, with SMD18's radii for Br and I and at least 2 Å for each metal. Elements past Kr have def2's scalar-relativistic core potentials, and there is no other relativity, no spin–orbit coupling and no counterpoise correction. The second continuum is C-PCM, with 1.2 times the van der Waals radii (1.32 Å for H, and at least 2.4 Å for metals) and no surface tensions. The values in a vacuum are on the same structures. There most ions with two or more negative charges don't bind their last electrons, which only the basis holds in. CCSD(T) is a composite estimate of its basis limit in a vacuum, with ωB97M-V's solvation energy added: Hartree–Fock in quadruple zeta, MP2's correlation extrapolated from triple and quadruple zeta (both by PySCF), and Psi4's DLPNO-CCSD(T) less its local MP2 in triple zeta, with its normal cut-offs, but for a tight one on pairs and looser ones on triples. The bases are jun-cc-pV(n+d)Z for H, B to F and Al to Cl, cc-pwCVnZ for the d block, and aug-cc-pwCVnZ less its highest diffuse shell for the heavier p block, with core potentials from Cu on. The d block's outer cores and the heavier p block's d shells are correlated, and other cores are frozen. On 14 small reactions of ours, the local approximation was 0.014 eV (0.6% of their mean size) from canonical CCSD(T) on average, and at most 0.04 eV (3%), and bound every complex a little too weakly.", "water": "With outer waters, a water molecule's chemical potential is the step from (H₂O)₁₂ to (H₂O)₁₃, by the means of about 16 searches of each. Without them, it's that of one molecule in the continuum, at 55.34 mol/L.", "properties": "Charges, spins and Wiberg's bond orders are of ωB97M-V's orbitals in SMD, in intrinsic atomic orbitals that are built on the free atoms' Hartree–Fock orbitals. The frontier levels are that calculation's too, where the lowest empty one is often a diffuse state, and the dipole is about the centre of mass.", "tests": "Of 464 species that were searched again with twice the starts, 13 came out over 14 kJ/mol lower with outer waters, which is 2.5 powers of ten in a constant, and 13 as much higher. The largest fall was 25 kJ/mol. Of 925 searches of outer waters on ions that had several, 1 ended over 25 kJ/mol above their middle one, or the lower of two. Such a stray is left out, but wouldn't be noticed in a complex with a ligand, which nearly always has only one. In 189 reactions with no outer waters, ωB97M-V/def2-QZVPPD was 2.9 kJ/mol from the main method on average (4.2% of their free energies' mean size). In 189 reactions with no outer waters, ωB97M-V by Psi4 was 0.9 kJ/mol from the main method on average (1.3% of their free energies' mean size).", "runs": "The runs below include those on rival forms, whose warnings needn't apply to the forms that are used."}, "results": [{"model": "with 12 outer waters", "equation": "[PdCl₂(H₂O)₂] + Cl⁻ ⇌ [PdCl₃(H₂O)]⁻ + H₂O", "known_error": "Against 553 binding constants that were measured, or follow from measured constants, ωB97M-V's values with 12 outer waters were 2.5 powers of ten off on average (50% of their mean size), with a mean error of +1.8. The other methods' average misses were: PBE0-D3(BJ) 3.3, r²SCAN-D4 2.9, CCSD(T) 2.5 (on 131). Between like-charged cases that differ only in the ion or the ligand, the 2741 changes were off by 67% of their measured mean size, and 92% of the 1754 of a power of ten or more had the right sign. Within one oxidation state, the 2708 changes were off by 67% of their measured mean size, and 92% of the 1736 of a power of ten or more had the right sign. The check of ωB97M-V, whose marks were 2 powers of ten, 50% and 85%, was missed. For the 270 with a ligand that we class, like this one, as binding by one donor, the mean error was +0.3, with a standard deviation of 1.9. For the 16 with this case's charges, the mean error was −0.1, with a standard deviation of 2.0. For the 11 with this ion, the mean error was +0.3, with a standard deviation of 1.9. For the 39 with this ligand, the mean error was −1.0, with a standard deviation of 2.0.", "scatter": "Independent searches of one solute's outer waters scatter by about 6 kJ/mol, which here is a standard deviation of about 1.5 in the value.", "log₁₀ K of binding": {"ωB97M-V": 2.6, "PBE0-D3(BJ)": 1.8, "r²SCAN-D4": 2.1, "CCSD(T)": 3.4}, "agreement": "The 4 methods agree in sign, and span 1.6, or 62% of ωB97M-V's value. They share the structures and the model of the water, whose errors aren't in that spread."}, {"model": "with no outer waters", "equation": "[PdCl₂(H₂O)₂] + Cl⁻ ⇌ [PdCl₃(H₂O)]⁻ + H₂O", "known_error": "Against 553 binding constants that were measured, or follow from measured constants, ωB97M-V's values with no outer waters were 9.3 powers of ten off on average (185% of their mean size), with a mean error of +9.3. The other methods' average misses were: PBE0-D3(BJ) 10.0, r²SCAN-D4 10.1, LC-ωPBE-D3(BJ) 10.4, CCSD(T) 9.1 (on 188). Between like-charged cases that differ only in the ion or the ligand, the 2741 changes were off by 121% of their measured mean size, and 93% of the 1754 of a power of ten or more had the right sign. Within one oxidation state, the 2708 changes were off by 120% of their measured mean size, and 93% of the 1736 of a power of ten or more had the right sign. The check of ωB97M-V, whose marks were 2 powers of ten, 50% and 85%, was missed. For the 270 with a ligand that we class, like this one, as binding by one donor, the mean error was +6.9, with a standard deviation of 5.1. For the 16 with this case's charges, the mean error was +8.7, with a standard deviation of 4.2. For the 11 with this ion, the mean error was +6.0, with a standard deviation of 3.2. For the 39 with this ligand, the mean error was +8.3, with a standard deviation of 4.2.", "log₁₀ K of binding": {"ωB97M-V": 9.7, "PBE0-D3(BJ)": 10.5, "r²SCAN-D4": 10.7, "LC-ωPBE-D3(BJ)": 10.0, "CCSD(T)": 10.5}, "agreement": "The 5 methods agree in sign, and span 1.0, or 10% of ωB97M-V's value. They share the structures and the model of the water, whose errors aren't in that spread.", "in_another_continuum": {"ωB97M-V in C-PCM": 8.5}}], "free_energy's_parts_kJ_per_mol": {"ωB97M-V energy in a vacuum": -172.4, "ωB97M-V SMD solvation": 122.5, "B3LYP-D4 nuclear motion, with spin and symmetry": -5.3, "total with no outer waters": -55.2, "ωB97M-V change to the model with outer waters": 40.5, "total with 12 outer waters": -14.7}, "species": [{"species": "[PdCl₂(H₂O)₂]", "spin": "singlet", "spins_tried": ["singlet"], "coordination_number": 4, "shape": "square planar", "opposite_each_other": ["Cl and H₂O", "Cl and H₂O"], "bonds_to_the_centre": [{"donor": "Cl", "B3LYP-D4_lengths_Å": [2.289, 2.29], "ωB97M-V_bond_orders": [0.55, 0.55]}, {"donor": "H₂O", "B3LYP-D4_lengths_Å": [2.113, 2.114], "ωB97M-V_bond_orders": [0.23, 0.23]}], "ωB97M-V_charges_e": {"Pd": 0.83, "Cl, on average": -0.57, "H₂O, on average": 0.16}, "most_positive_proton": {"on": "O", "ωB97M-V_charge_e": 0.445, "B3LYP-D4_bond_length_Å": 0.974}, "ωB97M-V_levels_eV": {"highest filled": -9.713, "lowest empty": -0.798}, "ωB97M-V_dipole_D": 13.08, "ωB97M-V_SMD_solvation_energy_kJ_per_mol": -125.6, "CCSD_T1_diagnostic": 0.021, "B3LYP-D4_zero_point_energy_kJ_per_mol": 137.7, "symmetry_number": 2, "searched": {"relaxations by the learned potential": 264, "constitutions ranked by DFT": 8, "forms that DFT began to relax": 6}, "its_clusters_with_outer_waters": [{"hydrogen_bonds_given_to_the_outer_waters": 4, "hydrogen_bonds_taken_from_them": 4, "ωB97M-V_charge_on_them_e": 0.21, "B3LYP-D4_bonds_to_the_centre_Å": {"Cl": [2.313, 2.318], "H₂O": [2.077, 2.094]}, "ωB97M-V_chemical_potential_less_that_with_no_outer_waters_kJ_per_mol": -11.2}]}, {"species": "Cl⁻", "spin": "singlet", "ωB97M-V_most_negative_donor's_charge_e": -1.0, "ωB97M-V_levels_eV": {"highest filled": -8.9, "lowest empty": 2.17}, "ωB97M-V_dipole_D": 0.0, "ωB97M-V_SMD_solvation_energy_kJ_per_mol": -269.7, "CCSD_T1_diagnostic": 0.0066, "B3LYP-D4_zero_point_energy_kJ_per_mol": 0.0, "symmetry_number": 1, "its_clusters_with_outer_waters": [{"hydrogen_bonds_given_to_the_outer_waters": 0, "hydrogen_bonds_taken_from_them": 4, "ωB97M-V_charge_on_them_e": -0.25, "ωB97M-V_chemical_potential_less_that_with_no_outer_waters_kJ_per_mol": -32.2}, {"hydrogen_bonds_given_to_the_outer_waters": 0, "hydrogen_bonds_taken_from_them": 4, "ωB97M-V_charge_on_them_e": -0.27, "ωB97M-V_chemical_potential_less_that_with_no_outer_waters_kJ_per_mol": -30.5}, {"hydrogen_bonds_given_to_the_outer_waters": 0, "hydrogen_bonds_taken_from_them": 4, "ωB97M-V_charge_on_them_e": -0.26, "ωB97M-V_chemical_potential_less_that_with_no_outer_waters_kJ_per_mol": -31.9}]}, {"species": "[PdCl₃(H₂O)]⁻", "spin": "singlet", "spins_tried": ["singlet"], "coordination_number": 4, "shape": "square planar", "opposite_each_other": ["Cl and Cl", "Cl and H₂O"], "bonds_to_the_centre": [{"donor": "Cl", "B3LYP-D4_lengths_Å": [2.299, 2.344, 2.344], "ωB97M-V_bond_orders": [0.54, 0.43, 0.43]}, {"donor": "H₂O", "B3LYP-D4_lengths_Å": [2.124], "ωB97M-V_bond_orders": [0.22]}], "ωB97M-V_charges_e": {"Pd": 0.74, "Cl, on average": -0.63, "H₂O": 0.15}, "most_positive_proton": {"on": "O", "ωB97M-V_charge_e": 0.435, "B3LYP-D4_bond_length_Å": 0.974}, "ωB97M-V_levels_eV": {"highest filled": -9.19, "lowest empty": -0.555}, "ωB97M-V_dipole_D": 8.67, "ωB97M-V_SMD_solvation_energy_kJ_per_mol": -241.9, "CCSD_T1_diagnostic": 0.0202, "B3LYP-D4_zero_point_energy_kJ_per_mol": 73.8, "symmetry_number": 2, "searched": {"relaxations by the learned potential": 704, "constitutions ranked by DFT": 14, "forms that DFT began to relax": 6}, "B3LYP-D4_harmonic_wavenumbers_cm⁻¹": "80 85 143 146 148 186 270 311 317 367 550 687 1558 3708 3787", "B3LYP-D4_atoms_Å": "Pd 0.000 0.000 0.000; Cl 0.801 -1.859 1.182; Cl -2.184 -0.701 0.167; Cl -0.599 1.941 -1.169; O 2.021 0.620 -0.206; H 2.562 0.323 0.548; H 2.093 1.590 -0.225", "its_clusters_with_outer_waters": [{"hydrogen_bonds_given_to_the_outer_waters": 2, "hydrogen_bonds_taken_from_them": 5, "ωB97M-V_charge_on_them_e": -0.07, "B3LYP-D4_bonds_to_the_centre_Å": {"Cl": [2.314, 2.35, 2.351], "H₂O": [2.077]}, "ωB97M-V_chemical_potential_less_that_with_no_outer_waters_kJ_per_mol": -11.3}], "the_first_cluster's_B3LYP-D4_atoms_Å": "Pd 0.000 0.000 0.000; Cl 0.277 -2.231 0.682; Cl -2.030 -0.520 -0.981; Cl -0.188 2.226 -0.733; O 1.839 0.440 0.860; H 2.056 -0.015 1.726; H 2.047 1.393 1.018; O 3.102 2.653 -1.154; H 2.165 2.471 -1.353; H 3.074 2.894 -0.201; O 5.791 0.157 1.536; H 5.304 0.730 2.166; H 5.341 0.279 0.670; O 4.177 1.567 3.384; H 3.570 0.795 3.505; H 4.463 1.833 4.271; O 0.083 -1.426 3.833; H -0.373 -0.549 3.751; H -0.009 -1.820 2.944; O 4.490 -2.265 2.078; H 4.086 -2.383 1.187; H 5.055 -1.465 1.954; O 3.338 -2.240 -0.475; H 2.401 -2.160 -0.215; H 3.633 -1.324 -0.683; O 4.485 0.282 -0.954; H 5.113 0.264 -1.692; H 3.967 1.119 -1.072; O 2.596 -0.611 3.173; H 1.763 -0.988 3.550; H 3.187 -1.353 2.891; O 0.017 3.176 2.310; H -0.201 3.000 1.370; H -0.436 4.006 2.525; O -3.314 0.259 1.869; H -3.938 0.984 1.712; H -2.963 0.037 0.980; O -1.226 0.959 3.561; H -0.757 1.718 3.152; H -1.967 0.755 2.944; O 2.696 2.980 1.575; H 1.833 3.221 1.975; H 3.246 2.599 2.300"}], "run_times": ["a search by a learned potential (OrbMol-v2, with a cheap continuum), with single points by B3LYP-D4 in C-PCM water in PySCF, 3 runs (3 to 12 atoms): 18 to 58 s each on 8 vCPUs (AMD EPYC, Intel Xeon).", "relaxation of the likeliest forms by B3LYP-D4 in C-PCM water, in PySCF, 4 runs (3 to 9 atoms): 17 to 173 s each on 4 vCPUs (AMD EPYC).", "a search by a learned potential (OrbMol-v2, with a cheap continuum), with single points and forces by B3LYP-D4 in C-PCM water in PySCF, 2 runs (10 to 12 atoms): 71 to 89 s each on 8 vCPUs (AMD EPYC, Intel Xeon).", "vibrations by B3LYP-D4 in C-PCM water, in PySCF, 3 runs (3 to 9 atoms): 5 to 168 s each on 4 vCPUs (AMD EPYC).", "def2-TZVPD single points in PySCF, in four functionals in SMD water, and in ωB97M-V also in C-PCM and a vacuum, 7 runs (1 to 9 atoms): 9 to 255 s each on 4 vCPUs (AMD EPYC, Intel Xeon).", "a search of outer waters by a learned potential (OrbMol-v2, with a cheap continuum), 5 runs (37 to 45 atoms): 419 to 629 s each on 32 vCPUs (AMD EPYC).", "relaxation with outer waters by B3LYP-D4 in C-PCM water, in PySCF, 6 runs (37 to 45 atoms): 310 to 852 s each on 16 vCPUs (AMD EPYC, Intel Xeon).", "vibrations with outer waters by B3LYP-D4 in C-PCM water, in PySCF, 7 runs (37 to 45 atoms): 642 to 1,622 s each on 32 vCPUs (AMD EPYC).", "def2-TZVPD single points in PySCF, in three functionals in SMD water, 2 runs (43 to 45 atoms): 850 to 1,318 s each on 16 vCPUs (AMD EPYC).", "single point by B3LYP-D4 in C-PCM water, in PySCF (1 atoms): 11 s on 4 vCPUs (AMD EPYC).", "def2-TZVPD single points in PySCF, in three functionals in SMD water, 3 runs (37 atoms): 535 to 639 s each on 8 vCPUs (AMD EPYC, Intel Xeon).", "a search by a learned potential (OrbMol-v2, with a cheap continuum and a closed-shell stand-in for the centre), with single points by B3LYP-D4 in C-PCM water in PySCF (10 atoms): 76 s on 8 vCPUs (AMD EPYC).", "a search by a learned potential (OrbMol-v2, with a cheap continuum and a closed-shell stand-in for the centre), with single points and forces by B3LYP-D4 in C-PCM water in PySCF (10 atoms): 103 s on 8 vCPUs (AMD EPYC).", "relaxation of the likeliest forms by B3LYP-D4 in C-PCM water, in PySCF (10 atoms): 78 s on 8 vCPUs (AMD EPYC).", "a search of outer waters by a learned potential (OrbMol-v2, with a cheap continuum), with a closed-shell stand-in for the centre (43 atoms): 848 s on 32 vCPUs (AMD EPYC)."]}